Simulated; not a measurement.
{"formula": "Hf2Fe5GeB2", "space_group": "P4/mbm", "property": "electric field gradients and quadrupole couplings", "method": {"name": "r²SCAN", "program": "dft", "known_error": "In our tests on 74 crystals, none a known magnet or with a U, 83 quadrupole couplings lay typically 10% from the measured ones, but small ones can be far off, and in four salts with nearly degenerate d orbitals Fe's Mössbauer splittings were mostly 1.6 to 3 times too large."}, "notes": ["The gradients are for atoms at rest. Vzz is the tensor's principal value of largest size. A coupling is the size of eQVzz/h, for the isotope's tabulated quadrupole moment Q (Stone, IAEA, INDC(NDS)-0833, 2021). A site's number counts its element's sites in the structure's order.", "Spin–orbit coupling is left out, which can move the gradients at and beside Hf. In our tests it moved some heavy elements' by next to nothing, and Bi's in Bi₂Se₃ by over half.", "The gradients are those of the magnetic state, whose order, uneven filling of the orbitals or slight distortion can give a site a gradient or an asymmetry that the structure's symmetry forbids. Where it makes a site's atoms differ, the largest is given. An NQR line leaves out the hyperfine field of that order, which would split it.", "The remaining notes are on the crystal's structure and ground state.", "r²SCAN puts the magnetic metals Cr, Fe and Co too low in energy beside many of their compounds, so one that has been made can seem unstable, most of all where that element is among its competing phases.", "r²SCAN can give a metal moments that are too large, or that the real one lacks, and can choose the wrong order."], "caution": "Some of these results are doubtful; see the notes after them.", "structure": {"cell": {"a": 8.689, "c": 3.084}, "sites": [["Hf", "4g", 0.1789, 0.6789, 0], ["Fe", "2c", 0, 0.5, 0.5], ["Fe", "8j", 0.0634, 0.2221, 0.5], ["Ge", "2a", 0, 0, 0], ["B", "4g", 0.381, 0.881, 0]], "relaxed_in": "r²SCAN", "starting_structure": "a calculated one from the Alexandria database"}, "values": {"sites": {"Hf": {"Vzz_1e21_V_per_m2": 15.0, "asymmetry": 0.63, "isotope": "177Hf", "quadrupole_coupling_size_MHz": 1226, "highest_NQR_line_MHz": 252}, "Fe1": {"Vzz_1e21_V_per_m2": 3.32, "asymmetry": 0.76}, "Fe2": {"Vzz_1e21_V_per_m2": -3.28, "asymmetry": 0.56}, "Ge": {"Vzz_1e21_V_per_m2": 4.52, "asymmetry": 0.84, "isotope": "73Ge", "quadrupole_coupling_size_MHz": 21.4, "highest_NQR_line_MHz": 3.36}, "B": {"Vzz_1e21_V_per_m2": -0.24, "asymmetry": 0.24, "Vzz_axis": "along c", "isotope": "11B", "quadrupole_coupling_size_MHz": 0.238, "highest_NQR_line_MHz": 0.12}}}, "ground_state": {"method": "r²SCAN", "program": "dft", "energy_above_hull_meV_per_atom": 196, "magnetic_order": "ferrimagnetic", "kind_of_order_is_decided_in_this_method": false}, "notes_on_the_results": {"notes": ["By Löwdin's projections, B's p orbital along the axis of Vzz holds 0.95 electrons, and the two across it 0.95 each on average. These counts move charge from anions to cations, so they compare only between sites with like neighbours, and to about 0.03 electron. In our tests an imbalance of under 0.2 electron followed the gradient poorly.", "At Hf, Fe1, Fe2 and Ge, a coarser mesh of k-points may change the gradient by up to a quarter, or by 0.04 × 10²¹ V/m² where it is small.", "Where the asymmetry is near 1, Vzz's sign and axis say little.", "The remaining notes are on the crystal's structure and ground state.", "The magnetic order is undecided, since the lowest states are too close to rank with confidence.", "In its magnetic order, a distortion strains the crystal by up to 1.2% and shifts atoms by up to 0.09 Å, which is averaged out in the structure that is given."]}, "run_times": {"this_property": ["r²SCAN single point with electric field gradients, 2 runs (20 atoms, spin-polarised): 3.1 min (352 k-points) and 5.8 min (816 k-points) on 16 vCPUs (Intel Xeon).", "r²SCAN single point (20 atoms, 352 k-points, spin-polarised): 3.9 min on 16 vCPUs (Intel Xeon).", "Together these used 3.4 vCPU-hours."]}}